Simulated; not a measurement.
{"series": "Core levels after adsorption of OHx on bare Ir(111)", "what_changes": "the number of H", "about": "These values are gathered from the members' own records, and the series may have further members that aren't given here. A pair of members is compared in the methods that have both. The methods disagree on it if two put it in opposite orders, each by more than any stated margin, and it's otherwise too close to tell if one is within that margin. Signs are counted likewise. A percentage is null where the mean size is within the margin. Agreement between methods doesn't show that they're right.", "quantities": [{"quantity": "O 1s binding energy from the Fermi level, in eV", "methods_and_checks": ["Plane-wave PAW DFT in VASP 6.6.1, as the difference of total energies with and without a core hole, corrected on a surface for the hole's periodic images. Each functional takes the same structure, which r²SCAN+rVV10 in our DFT code relaxed, mostly from a learned potential's proposal. Each element's binding energies are tied to one measured line, so the functionals' agreement on their size shows little, and it's their changes between members that test them. The runs have a frozen core, and on our test molecules r²SCAN's 2p shifts of Al, Si, P and S were on average 6 to 7% larger than all-electron PySCF's, by up to 0.6 eV, and some metals' were off by as large a share or more. A small shift whose initial- and final-state parts nearly cancel can be off by a larger one. A member with unlike atoms of an element gives the sort that its note names. Unless the quantity names an element, that atom can be of another element from one member to the next, as the one that binds comes first. Outside metals each face has its own zero, its vacuum level, so a change of binding energy between faces includes that of their potentials, and spectra wouldn't show it as it stands. Members can differ in their site and coverage, and their own records have the known errors."], "members": [{"member": "O", "note": "1s of O, bonded to 3 Ir of the surface", "r²SCAN": 530.16, "RPBE": 530.32, "PBEsol": 530.53}, {"member": "OH", "note": "1s of O in OH, bonded to H, and to 2 Ir of the surface", "r²SCAN": 530.66, "RPBE": 530.75, "PBEsol": 530.86}, {"member": "H2O", "note": "1s of O in H2O, bonded to 2 H, and to Ir of the surface", "r²SCAN": 533.13, "RPBE": 533.09, "PBEsol": 533.04}], "agreement": {"margin": 0.1, "all methods": {"on_each_member's_sign": {"agree": 3, "disagree": 0}, "on_each_pair's_order": {"agree": 3, "disagree": 0}}, "RPBE against r²SCAN": {"on_each_member's_sign": {"agree": 3, "disagree": 0}, "on_each_pair's_order": {"agree": 3, "disagree": 0}, "mean_difference": 0.07, "mean_absolute_difference_as_percent_of_the_mean_size": 0.0, "mean_absolute_difference_in_changes_between_members_as_percent_of_their_mean_size": 6.7}, "PBEsol against r²SCAN": {"on_each_member's_sign": {"agree": 3, "disagree": 0}, "on_each_pair's_order": {"agree": 3, "disagree": 0}, "mean_difference": 0.16, "mean_absolute_difference_as_percent_of_the_mean_size": 0.0, "mean_absolute_difference_in_changes_between_members_as_percent_of_their_mean_size": 15.5}}}, {"quantity": "shift from the substrate's own line, of a surface atom that the species has changed, in eV", "methods_and_checks": ["Plane-wave PAW DFT in VASP 6.6.1, as the difference of total energies with and without a core hole, corrected on a surface for the hole's periodic images. Each functional takes the same structure, which r²SCAN+rVV10 in our DFT code relaxed, mostly from a learned potential's proposal. Each element's binding energies are tied to one measured line, so the functionals' agreement on their size shows little, and it's their changes between members that test them. The runs have a frozen core, and on our test molecules r²SCAN's 2p shifts of Al, Si, P and S were on average 6 to 7% larger than all-electron PySCF's, by up to 0.6 eV, and some metals' were off by as large a share or more. A small shift whose initial- and final-state parts nearly cancel can be off by a larger one. A member with unlike atoms of an element gives the sort that its note names. Unless the quantity names an element, that atom can be of another element from one member to the next, as the one that binds comes first. Outside metals each face has its own zero, its vacuum level, so a change of binding energy between faces includes that of their potentials, and spectra wouldn't show it as it stands. Members can differ in their site and coverage, and their own records have the known errors."], "members": [{"member": "O", "note": "4f7/2 of surface Ir bonded to 9 Ir, and to O of the species", "r²SCAN": -0.21, "RPBE": -0.21, "PBEsol": -0.2}, {"member": "OH", "note": "4f7/2 of surface Ir bonded to 9 Ir, and to O of the species", "r²SCAN": -0.19, "RPBE": -0.19, "PBEsol": -0.18}, {"member": "H2O", "note": "4f7/2 of surface Ir bonded to 9 Ir, and to O of the species", "r²SCAN": -0.17, "RPBE": -0.19, "PBEsol": -0.17}], "agreement": {"margin": 0.1, "all methods": {"on_each_member's_sign": {"agree": 3, "disagree": 0}, "on_each_pair's_order": {"agree": 0, "disagree": 0, "too_close_to_tell": 3}}, "RPBE against r²SCAN": {"on_each_member's_sign": {"agree": 3, "disagree": 0}, "on_each_pair's_order": {"agree": 0, "disagree": 0, "too_close_to_tell": 3}, "mean_difference": -0.00667, "mean_absolute_difference_as_percent_of_the_mean_size": 3.5, "mean_absolute_difference_in_changes_between_members_as_percent_of_their_mean_size": null}, "PBEsol against r²SCAN": {"on_each_member's_sign": {"agree": 3, "disagree": 0}, "on_each_pair's_order": {"agree": 0, "disagree": 0, "too_close_to_tell": 3}, "mean_difference": 0.00667, "mean_absolute_difference_as_percent_of_the_mean_size": 3.5, "mean_absolute_difference_in_changes_between_members_as_percent_of_their_mean_size": null}}}]}